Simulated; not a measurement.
{"formula": "BaS3", "space_group": "Aea2", "property": "effective masses", "method": {"name": "r²SCAN+rVV10 without spin–orbit coupling or phonons, as the bare bands' conductivity masses, averaged over each edge's carriers at 300 K", "program": "The DFT code and BoltzTraP2 26.3.1", "known_error": "In our tests against HSE06 with spin–orbit coupling, r²SCAN's mean masses were 8% off for the electrons of 12 semiconductors and 13% off for the holes of nine, which were mostly too light."}, "notes": ["A carrier's mass is the harmonic mean over directions.", "The distance to the next band is the least at one k-point, among the states within 0.1 eV of the edge.", "Coordinates of k are in the reciprocal axes of the conventional cell.", "The remaining notes are on the crystal's structure and ground state.", "The gap in r²SCAN+rVV10 is typically 20 to 30% too narrow, by our tests."], "values": {"electron_mass_mₑ": 1.1, "electron_masses_by_direction_mₑ": {"along b": 0.68, "along c": 0.85, "along a": 7.8}, "electron_density_of_states_mass_mₑ": 1.5, "effective_density_of_conduction_states_at_300_K_per_cm3": 4.6e+19, "conduction_bottom_at": "zone-boundary point k = (0, 1, 0)", "distance_to_the_next_conduction_band_eV": 0.0, "hole_mass_mₑ": 0.85, "hole_masses_by_direction_mₑ": {"along b": 0.74, "along a": 0.8, "along c": 1.1}, "hole_density_of_states_mass_mₑ": 0.83, "effective_density_of_valence_states_at_300_K_per_cm3": 1.9e+19, "valence_top_at": "zone-boundary point k = (0, 1, 0)", "distance_to_the_next_valence_band_eV": 0.84}, "structure": {"cell": {"a": 6.95, "b": 8.625, "c": 7.421}, "sites": [["Ba", "4a", 0, 0, 0], ["S", "4a", 0, 0, 0.4691], ["S", "8b", 0.1279, 0.1644, 0.6352]], "relaxed_in": "r²SCAN+rVV10", "starting_structure": "a calculated one from the Alexandria database"}, "ground_state": {"method": "r²SCAN+rVV10", "program": "dft", "energy_above_hull_meV_per_atom": 54, "magnetic_order": "none"}, "notes_on_the_results": {"notes": ["The remaining notes are on the crystal's structure and ground state.", "The crystal lies 54 meV per atom above another structure of this formula, one from the Materials Project in space group P-42_1m."]}, "run_times": {"this_property": ["r²SCAN+rVV10 single point with band energies (8 atoms, 36 k-points, bands at 50 k-points): 14 s on 4 vCPUs (AMD EPYC).", "r²SCAN+rVV10 single point with band energies, 4 runs (8 atoms, 36 k-points): from 7 s (bands at 141 k-points) to 15 s (bands at 320 k-points) on 16 vCPUs (AMD EPYC), summing to 43 s.", "BoltzTraP2, band interpolation and Boltzmann transport (8 atoms, 3 bands, 416 irreducible k-points): 4 s on 4 vCPUs (AMD EPYC).", "Together these used 13 vCPU-minutes."]}}